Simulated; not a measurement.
{"formula": "VZn2In", "space_group": "P4/mmm", "property": "electric field gradients and quadrupole couplings", "method": {"name": "r²SCAN", "program": "dft", "known_error": "In our tests on 74 crystals, none a known magnet or with a U, 83 quadrupole couplings lay typically 10% from the measured ones, but small ones can be far off, and in four salts with nearly degenerate d orbitals Fe's Mössbauer splittings were mostly 1.6 to 3 times too large."}, "notes": ["The gradients are for atoms at rest. Vzz is the tensor's principal value of largest size. A coupling is the size of eQVzz/h, for the isotope's tabulated quadrupole moment Q (Stone, IAEA, INDC(NDS)-0833, 2021).", "Spin–orbit coupling is left out, which can move the gradients at and beside In. In our tests it moved some heavy elements' by next to nothing, and Bi's in Bi₂Se₃ by over half.", "The gradients are those of the magnetic state, whose order, uneven filling of the orbitals or slight distortion can give a site a gradient or an asymmetry that the structure's symmetry forbids. Where it makes a site's atoms differ, the largest is given. An NQR line leaves out the hyperfine field of that order, which would split it.", "The remaining notes are on the crystal's structure and ground state.", "r²SCAN can give a metal moments that are too large, or that the real one lacks, and can choose the wrong order."], "caution": "Some of these results are doubtful; see the notes after them.", "structure": {"cell": {"a": 4.02, "c": 3.95}, "sites": [["V", "1a", 0, 0, 0], ["Zn", "2e", 0, 0.5, 0.5], ["In", "1c", 0.5, 0.5, 0]], "relaxed_in": "r²SCAN", "starting_structure": "a calculated one from the Alexandria database"}, "values": {"sites": {"V": {"Vzz_1e21_V_per_m2": 1.22, "asymmetry": 0.0, "isotope": "51V", "quadrupole_coupling_size_MHz": 1.53, "highest_NQR_line_MHz": 0.328}, "Zn": {"Vzz_1e21_V_per_m2": 3.23, "asymmetry": 0.6, "isotope": "67Zn", "quadrupole_coupling_size_MHz": 9.51, "highest_NQR_line_MHz": 2.69}, "In": {"Vzz_1e21_V_per_m2": 10.8, "asymmetry": 0.0, "Vzz_axis": "along c", "isotope": "115In", "quadrupole_coupling_size_MHz": 202, "highest_NQR_line_MHz": 33.6}}}, "ground_state": {"method": "r²SCAN", "program": "dft", "energy_above_hull_meV_per_atom": 80, "magnetic_order": "antiferromagnetic"}, "notes_on_the_results": {"notes": ["By Löwdin's projections, In's p orbital along the axis of Vzz holds 1.00 electrons, and the two across it 1.07 each on average. These counts move charge from anions to cations, so they compare only between sites with like neighbours, and to about 0.03 electron. In our tests an imbalance of under 0.2 electron followed the gradient poorly.", "At V and Zn, a coarser mesh of k-points may change the gradient by up to a quarter, or by 0.04 × 10²¹ V/m² where it is small."]}, "run_times": {"this_property": ["r²SCAN single point with electric field gradients, 2 runs (8 atoms, spin-polarised): 28 s (1,408 k-points) and 51 s (3,000 k-points) on 16 vCPUs (AMD EPYC).", "r²SCAN single point (8 atoms, 648 k-points, spin-polarised): 71 s on 4 vCPUs (AMD EPYC).", "Together these used 26 vCPU-minutes."]}}